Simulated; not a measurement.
{"reaction": "CuCl(NMe3) → CuCl + NMe3", "what": "Loss of NMe3 from chloro(trimethylamine)copper as a neutral molecule, in the gas", "ligands": {"NMe3": "trimethylamine"}, "about": "Each species is calculated as one uncharged molecule in vacuum, in its lowest form found, whatever its form in a real solid, liquid or vapour. Molecules are chosen to fill series, and some have never been made.", "series": ["Loss of NMe3 from MCl(NMe3) as a neutral molecule, in the gas", "Loss of L from CuClL as a neutral molecule, in the gas", "Loss of NMe3 from Cu(NMe3)Z as a neutral molecule, in the gas"], "method": {"program": "The DFT code, in Gaussian basis sets, with all electrons and scalar relativity (X2C).", "structures": "Shapes, conformers and spins were searched with the learned potential OrbMol-v2. The lowest few of each spin were then relaxed in PBE0-D3(BJ), which also gave the harmonic vibrations. That used x2c-TZVPPall on C and H, and the energies' basis on other atoms.", "energies": "Single points on those structures, each with a search for lower electronic states, in x2c-TZVPPall (quadruple zeta from K on) with added diffuse functions, and with no counterpoise correction. Open shells are unrestricted, and so is a singlet where that lowers it. Each species has the spin that is lowest in ωB97M-V, which is the main method. ωB97M(2) is a double hybrid. Its second-order term can fail badly for a partly filled d shell, above all in the first row.", "CCSD(T)": "On restricted Hartree–Fock orbitals, in x2c-TZVPPall, plus MP2's change on going to x2c-QZVPPall with added diffuse functions. Hf to Hg instead have cc-pwCVTZ-PP and cc-pwCVQZ-PP, with core potentials. The valence is correlated, with any shells just under it, and the rest is frozen. It isn't extrapolated to a complete basis.", "thermal_terms": "An ideal gas at 1 bar, of rigid rotors with PBE0-D3(BJ)'s unscaled harmonic vibrations. The entropy of modes under about 100 cm⁻¹ is damped by Grimme's formula. Only one conformer counts, so entropies and free energies of floppy molecules are rough. All the methods share these terms, and the spin–orbit shift.", "charges_and_bond_orders": "Intrinsic charges and spin populations come from the DFT code's own form of intrinsic atomic orbitals, and bond orders are Wiberg–Mayer indices in similar orbitals.", "spin_orbit_coupling": "Only degenerate radicals' first-order lowering is counted, from their PBE0 orbitals, or for a free atom from the DFT code's built-in PBE atom."}, "check_against_measurements": "On 25 measured binding enthalpies of neutral ligands (mostly CO on transition metals, and amines and ethers on group 13), ωB97M-V is off by a mean of 13 kJ/mol (12%), and misses the marks that were set beforehand. Its changes between like molecules are 52% off, and 23 of the 27 clear ones have the right sign. The other methods' mean errors are PBE0-D3(BJ) 14% (a miss), r²SCAN-D4 17% (a miss), ωB97M(2) 27% (a miss), CCSD(T) 9.9% on 18. CCSD(T)'s leaves out 2 cases with a free Cu atom or opposed spins, withheld by a rule made after this check showed that such values can be far off.", "check_of_the_search": "Of 139 random reactions that were searched again, with 2.5 times the effort and other random starts, 0 of 263 species and 2 of 32 saddles came out over 4 kJ/mol lower. The largest fall in a barrier was 41 kJ/mol (13%). The reaction enthalpies moved by a mean of 0.1 kJ/mol (0.04%). That leaves out 1 whose repeat hadn't ended.", "doubts": ["Some of these results are doubtful; see the notes after them."], "products_less_reactants": {"enthalpy_at_298_K_kJ_per_mol": {"ωB97M-V": 173.2, "PBE0-D3(BJ)": 175.7, "r²SCAN-D4": 199.2, "ωB97M(2)": 204.4, "CCSD(T)": 212.7}, "agreement": "The 5 values agree on its sign. They span 39 kJ/mol, or 23% of ωB97M-V's.", "its_parts_kJ_per_mol": {"ωB97M-V electronic energy": 181.1, "spin–orbit shift": 0.0, "PBE0-D3(BJ) zero-point energy": -8.7, "heating to 298 K": 0.9}, "PBE0-D3(BJ)_entropy_at_298_K_J_per_mol_K": 153, "ωB97M-V_Gibbs_energy_at_1_bar_kJ_per_mol": {"298 K": 128, "500 K": 95, "700 K": 64}, "D3(BJ)_dispersion's_part_of_PBE0's_value_kJ_per_mol": 11.8}, "the_broken_bond_in_PBE0-D3(BJ)": {"ligand": "NMe3", "distances_Å": {"Cu–N": 1.937}, "bond_order": 0.29, "relaxed_force_constant_N_per_m": 164, "ligand's_intrinsic_charge_e": 0.16, "ligand's_Bader_charge_e": 0.15, "electronic_energy_to_part_the_unrelaxed_fragments_kJ_per_mol": 188, "their_relaxation_afterwards_kJ_per_mol": {"the rest": 0, "the ligand": -4}}, "ceilings_on_the_rate": {"method": "A rough ceiling, as no path was searched: the equilibrium constant, times the rate at which the two products would rejoin if every collision of hard spheres 5 Å across did so, and at most kT/h. A barrier to rejoining, a change of spin or the need to line up makes the real rate lower, perhaps by powers of ten. It's the forward rate alone, in the high-pressure limit, so a small molecule at a reactor's pressure can be far slower, and a surface far faster. The rates aren't checked against measurements, and an error of 10 kJ/mol changes one 8-fold at 300 °C. The methods share their entropies, whose error can be tenfold too, and isn't in the spread.", "200 °C": {"log10_of_the_rate_per_s": {"ωB97M-V": -1.2, "PBE0-D3(BJ)": -1.5, "r²SCAN-D4": -4.1, "ωB97M(2)": -4.6, "CCSD(T)": -5.6}, "spread_across_methods_in_powers_of_ten": 4.4, "in_ωB97M-V": {"set_by": "the products' parting", "ΔH_kJ_per_mol": 172, "log10_of_the_prefactor_of_exp(−ΔH/RT)_per_s": 17.7}}, "300 °C": {"log10_of_the_rate_per_s": {"ωB97M-V": 2.1, "PBE0-D3(BJ)": 1.9, "r²SCAN-D4": -0.2, "ωB97M(2)": -0.7, "CCSD(T)": -1.5}, "spread_across_methods_in_powers_of_ten": 3.6, "in_ωB97M-V": {"set_by": "the products' parting", "ΔH_kJ_per_mol": 170, "log10_of_the_prefactor_of_exp(−ΔH/RT)_per_s": 17.6}}, "400 °C": {"log10_of_the_rate_per_s": {"ωB97M-V": 4.4, "PBE0-D3(BJ)": 4.2, "r²SCAN-D4": 2.4, "ωB97M(2)": 2.0, "CCSD(T)": 1.4}, "spread_across_methods_in_powers_of_ten": 3.1, "in_ωB97M-V": {"set_by": "the products' parting", "ΔH_kJ_per_mol": 169, "log10_of_the_prefactor_of_exp(−ΔH/RT)_per_s": 17.6}}}, "species": [{"species": "CuCl(NMe3)", "name": "chloro(trimethylamine)copper", "formula": "C3H9ClCuN", "spin": "singlet", "starts_relaxed": {"by the learned potential": 40, "by DFT, until clearly higher": 1}, "in_PBE0-D3(BJ)": {"bonds_to_the_centre": [{"ligand": "Cl", "count": 1, "distances_Å": {"Cu–Cl": 2.06}, "bond_order": 0.55, "relaxed_force_constant_N_per_m": 228, "ligand's_intrinsic_charge_e": -0.68}, {"ligand": "NMe3", "count": 1, "distances_Å": {"Cu–N": 1.937}, "bond_order": 0.29, "relaxed_force_constant_N_per_m": 164, "ligand's_intrinsic_charge_e": 0.16}], "angles_degrees": {"Cl–Cu–N": [180]}, "centre's_charge_e": {"intrinsic": 0.52, "Bader": 0.5}, "dipole_moment_D": 8.56, "highest_filled_level_eV": -6.52, "orbital_gap_eV": 5.89, "zero_point_energy_kJ_per_mol": 327.2, "entropy_at_298_K_J_per_mol_K": 371, "strongest_harmonic_infrared_bands_[cm⁻¹,km/mol]": [[864, 28], [1036, 31], [1504, 77], [3012, 138], [3123, 31]], "atoms_Å": "Cu 0.000 0.000 0.000; Cl 0.608 -1.801 0.792; C 0.590 2.479 -1.161; N -0.578 1.696 -0.738; C -1.321 2.448 0.282; C -1.450 1.463 -1.897; H 0.272 3.444 -1.578; H 1.242 2.657 -0.307; H 1.146 1.929 -1.918; H -1.655 3.412 -0.122; H -2.189 1.874 0.602; H -0.681 2.625 1.145; H -2.318 0.882 -1.592; H -1.786 2.418 -2.320; H -0.906 0.906 -2.658"}}, {"species": "CuCl", "name": "copper monochloride", "formula": "ClCu", "spin": "singlet", "spins_tried": ["singlet", "triplet"], "starts_relaxed": {"by the learned potential": 14, "by DFT, until clearly higher": 2}, "in_PBE0-D3(BJ)": {"bonds_to_the_centre": [{"ligand": "Cl", "count": 1, "distances_Å": {"Cu–Cl": 2.05}, "bond_order": 0.71, "relaxed_force_constant_N_per_m": 229, "ligand's_intrinsic_charge_e": -0.6}], "centre's_charge_e": {"intrinsic": 0.6, "Bader": 0.56}, "dipole_moment_D": 4.89, "highest_filled_level_eV": -7.52, "orbital_gap_eV": 4.52, "zero_point_energy_kJ_per_mol": 2.5, "entropy_at_298_K_J_per_mol_K": 237, "strongest_harmonic_infrared_bands_[cm⁻¹,km/mol]": [[414, 19]], "atoms_Å": "Cu 0.000 0.000 0.000; Cl -1.298 -1.571 -0.228"}}, {"species": "NMe3", "name": "trimethylamine", "formula": "C3H9N", "smiles": "CN(C)C", "spin": "singlet"}], "notes_on_the_results": {"doubts": ["ωB97M-V's reaction energy is 39 kJ/mol below CCSD(T)'s 221 (both electronic), so the main value is unsure."]}, "run_times": ["search over shapes, conformers and spins, with the learned potential OrbMol-v2, 3 runs (2 to 15 atoms): 16 to 71 s each on 4 vCPUs (AMD EPYC).", "PBE0-D3(BJ) relaxations and vibrations, in the DFT code (15 atoms): 142 s on 8 vCPUs (AMD EPYC).", "single points in four functionals, with PBE0's charges and bond orders, in the DFT code (15 atoms): 99 s on 8 vCPUs (AMD EPYC).", "PBE0-D3(BJ) relaxations and vibrations, in the DFT code, 2 runs (2 to 13 atoms): 19 to 40 s each on 4 vCPUs (AMD EPYC).", "single points in four functionals, with PBE0's charges and bond orders, in the DFT code, 2 runs (2 to 13 atoms): 40 to 79 s each on 4 vCPUs (AMD EPYC).", "CCSD(T) in a triple-zeta basis, and MP2 in a quadruple-zeta one, in the DFT code (15 atoms): 221 s on 16 vCPUs (AMD EPYC).", "CCSD(T) in a triple-zeta basis, and MP2 in a quadruple-zeta one, in the DFT code (2 atoms): 8 s on 4 vCPUs (AMD EPYC).", "CCSD(T) in a triple-zeta basis, and MP2 in a quadruple-zeta one, in the DFT code (13 atoms): 22 s on 8 vCPUs (AMD EPYC).", "PBE0-D3(BJ) single points of the two unrelaxed fragments, in the DFT code (2 atoms): 12 s on 4 vCPUs (AMD EPYC)."]}